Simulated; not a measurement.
{"series": "Exchange of X in SnX2 with NH3, in the gas", "what_changes": "the ligand X", "about": "These values are gathered from the members' own records, and the series may have further members that aren't given here. A pair of members is compared in the methods that have both. The methods disagree on it if two put it in opposite orders, each by more than any stated margin, and it's otherwise too close to tell if one is within that margin. Signs are counted likewise. A percentage is null where the mean size is within the margin. Agreement between methods doesn't show that they're right.", "quantities": [{"quantity": "the reaction's enthalpy at 298 K, in kJ/mol", "methods_and_checks": ["Single points, in Gaussian bases, on PBE0-D3(BJ) structures, with shared vibrational and spin–orbit terms. CCSD(T) is in a triple-zeta basis, with MP2's correction to quadruple zeta. A member may never have been made. The check that follows covers only the members that are marked as within it. On 30 measured exchange enthalpies (nearly all the mean, per ligand, of replacing all of a centre's halides, methyls or hydrides with HF or water), ωB97M-V is off by a mean of 5 kJ/mol (11%), and passes the marks that were set beforehand."], "members": [{"member": "SnCl2 (X = Cl)", "ωB97M-V": 77.9, "PBE0-D3(BJ)": 81.9, "r²SCAN-D4": 79.7, "ωB97M(2)": 75.3, "CCSD(T)": 75.1}, {"member": "Sn(hmds)2 (X = hmds, bis(trimethylsilyl)amido)", "ωB97M-V": 2.4, "PBE0-D3(BJ)": 5.7, "r²SCAN-D4": -2.5, "ωB97M(2)": 3.4}, {"member": "Sn(dmamp)2 (X = dmamp, 1-dimethylamino-2-methyl-2-propoxo)", "ωB97M-V": 85.2, "PBE0-D3(BJ)": 75.7, "r²SCAN-D4": 82.6, "ωB97M(2)": 87.1}], "agreement": {"margin": 4.0, "all methods": {"on_each_member's_sign": {"agree": 2, "disagree": 0, "too_close_to_tell": 1}, "on_each_pair's_order": {"agree": 2, "disagree": 1}}, "PBE0-D3(BJ) against ωB97M-V": {"on_each_member's_sign": {"agree": 2, "disagree": 0, "too_close_to_tell": 1}, "on_each_pair's_order": {"agree": 2, "disagree": 1}, "mean_difference": -0.733, "mean_absolute_difference_as_percent_of_the_mean_size": 10.2, "mean_absolute_difference_in_changes_between_members_as_percent_of_their_mean_size": 16.3}, "r²SCAN-D4 against ωB97M-V": {"on_each_member's_sign": {"agree": 2, "disagree": 0, "too_close_to_tell": 1}, "on_each_pair's_order": {"agree": 2, "disagree": 0, "too_close_to_tell": 1}, "mean_difference": -1.9, "mean_absolute_difference_as_percent_of_the_mean_size": 5.6, "mean_absolute_difference_in_changes_between_members_as_percent_of_their_mean_size": 8.1}, "ωB97M(2) against ωB97M-V": {"on_each_member's_sign": {"agree": 2, "disagree": 0, "too_close_to_tell": 1}, "on_each_pair's_order": {"agree": 3, "disagree": 0}, "mean_difference": 0.1, "mean_absolute_difference_as_percent_of_the_mean_size": 3.3, "mean_absolute_difference_in_changes_between_members_as_percent_of_their_mean_size": 5.4}}}, {"quantity": "the saddle point's enthalpy over the separate reactants at 298 K, in kJ/mol", "methods_and_checks": ["Single points, in Gaussian bases, on PBE0-D3(BJ) structures, with shared vibrational and spin–orbit terms. CCSD(T) is in a triple-zeta basis, with MP2's correction to quadruple zeta. A member may never have been made. The check that follows covers only the members that are marked as within it. A check on 9 measured activation energies (of β-hydride elimination from alkyls of B, Al and Ga, and of the decay of SiH4, Si2H6 and GeH4) missed its marks, as only 5 gave a saddle in PBE0. With ωB97M-V added for such saddles, 9 of the same cases give one, and ωB97M-V is off by a mean of 10 kJ/mol (6.3%), and most on Si2H6, whose saddle lies under its products. Its changes between like molecules are 83% off, and too few are clear for a verdict. Any complex of the two reactants isn't calculated here. Where a Lewis acid meets a base such as NH3 or H2O, the barrier from their complex can be higher by 100 kJ/mol or more."], "members": [{"member": "Sn(hmds)2 (X = hmds, bis(trimethylsilyl)amido)", "ωB97M-V": 8.8, "PBE0-D3(BJ)": -0.4, "r²SCAN-D4": -6.6, "ωB97M(2)": 11.6}, {"member": "Sn(dmamp)2 (X = dmamp, 1-dimethylamino-2-methyl-2-propoxo)", "note": "In enthalpy the saddle lies below the separate products, so parting those takes more than this barrier.", "ωB97M-V": 58.0, "PBE0-D3(BJ)": 48.1, "r²SCAN-D4": 48.7, "ωB97M(2)": 64.2}], "agreement": {"margin": 4.0, "all methods": {"on_each_member's_sign": {"agree": 1, "disagree": 1}, "on_each_pair's_order": {"agree": 1, "disagree": 0}}, "PBE0-D3(BJ) against ωB97M-V": {"on_each_member's_sign": {"agree": 1, "disagree": 0, "too_close_to_tell": 1}, "on_each_pair's_order": {"agree": 1, "disagree": 0}, "mean_difference": -9.55, "mean_absolute_difference_as_percent_of_the_mean_size": 28.6, "mean_absolute_difference_in_changes_between_members_as_percent_of_their_mean_size": 1.4}, "r²SCAN-D4 against ωB97M-V": {"on_each_member's_sign": {"agree": 1, "disagree": 1}, "on_each_pair's_order": {"agree": 1, "disagree": 0}, "mean_difference": -12.3, "mean_absolute_difference_as_percent_of_the_mean_size": 37.0, "mean_absolute_difference_in_changes_between_members_as_percent_of_their_mean_size": 12.4}, "ωB97M(2) against ωB97M-V": {"on_each_member's_sign": {"agree": 2, "disagree": 0}, "on_each_pair's_order": {"agree": 1, "disagree": 0}, "mean_difference": 4.5, "mean_absolute_difference_as_percent_of_the_mean_size": 13.5, "mean_absolute_difference_in_changes_between_members_as_percent_of_their_mean_size": 6.9}}}]}